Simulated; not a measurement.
{"formula": "GdAgW2O8", "space_group": "C2/m", "property": "magnetic ground state among collinear orders", "method": {"name": "r²SCAN", "program": "dft", "known_error": "On compounds whose moments are Gd's in our tests, it told rightly whether a magnet has a net moment or is an antiferromagnet in 74 of 88, and gave a net moment to 14 of the 68 antiferromagnets. Its competing phases and elements may have used any of our builds. Put on one zero, their energies agreed within 0.13 meV per atom in nine of ten, but about one magnetic run in fifty ended in another state."}, "notes": ["The moments are spins alone, and a site's is that within a sphere whose radius is about 0.4 of its atom's shortest bond.", "The values with spin–orbit coupling rest on a further run, with no atom moved and the spins started along c. All the others leave it out.", "This is the lowest state found from 12 collinear starts.", "In a wide-gap oxide of Ti, V, Nb, Ta, Mo or W, the gap in r²SCAN is typically 0 to 15% below the measured edge of absorption, by our tests."], "caution": "Some of these results are doubtful; see the notes after them.", "values": {"magnetic_order": "ferromagnetic", "kind_of_order_is_decided_in_this_method": false, "net_moment_μB_per_formula_unit": 7.0, "magnetisation_T": 0.52, "site_moments_μB": {"Gd": 6.87}, "with_spin_orbit": {"sizes_of_spin_moments_μB": {"Gd": 6.85}, "net_spin_moment_μB_per_formula_unit": 6.97}, "without_it_on_the_same_k_points": {"sizes_of_spin_moments_μB": {"Gd": 6.87}, "net_spin_moment_μB_per_formula_unit": 7.0}}, "structure": {"cell": {"a": 9.979, "b": 10.815, "c": 7.261, "beta": 127.45}, "sites": [["Ag", "4i", 0.187, 0, 0.5151], ["Gd", "4g", 0, 0.1945, 0], ["W", "4h", 0, 0.3344, 0.5], ["W", "4i", 0.293, 0, 0.0301], ["O", "4i", 0.0608, 0, 0.8664], ["O", "4i", 0.4789, 0, 0.6625], ["O", "8j", 0.0495, 0.235, 0.3557], ["O", "8j", 0.173, 0.3718, 0.0901], ["O", "8j", 0.2237, 0.3764, 0.7535]], "relaxed_in": "r²SCAN", "starting_structure": "a calculated one from the Materials Project"}, "ground_state": {"method": "r²SCAN", "program": "dft", "energy_above_hull_meV_per_atom": 0}, "notes_on_the_results": {"notes": ["The lowest orders that were compared lie within 1 meV per magnetic atom of each other, so in this method the crystal would order only below about 10 K, if at all, unless other pairs of spins couple more strongly.", "The magnetic order is undecided, since the lowest states are too close to rank with confidence. One of them has opposed spins and no net moment, and the values are for another."]}}